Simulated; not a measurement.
{"formula": "PdSbO4", "space_group": "P2/c", "property": "electric field gradients and quadrupole couplings", "method": {"name": "r²SCAN", "program": "dft", "known_error": "In our tests on 74 crystals, none a known magnet or with a U, 83 quadrupole couplings lay typically 10% from the measured ones, but small ones can be far off, and in four salts with nearly degenerate d orbitals Fe's Mössbauer splittings were mostly 1.6 to 3 times too large."}, "notes": ["The gradients are for atoms at rest. Vzz is the tensor's principal value of largest size. A coupling is the size of eQVzz/h, for the isotope's tabulated quadrupole moment Q (Stone, IAEA, INDC(NDS)-0833, 2021). A site's number counts its element's sites in the structure's order.", "Spin–orbit coupling is left out, which can move the gradients at and beside Sb. In our tests it moved some heavy elements' by next to nothing, and Bi's in Bi₂Se₃ by over half.", "The gradients are those of the magnetic state, whose order, uneven filling of the orbitals or slight distortion can give a site a gradient or an asymmetry that the structure's symmetry forbids. Where it makes a site's atoms differ, the largest is given. An NQR line leaves out the hyperfine field of that order, which would split it.", "The remaining notes are on the crystal's structure and ground state.", "r²SCAN can choose the wrong magnetic order, or give one to a crystal that really has none."], "caution": "The crystal's structure or ground state is in some doubt; see the notes after the results.", "values": {"sites": {"Pd": {"Vzz_1e21_V_per_m2": null}, "Sb": {"Vzz_1e21_V_per_m2": -2.9, "asymmetry": 0.63, "Vzz_axis": "at 51° to its shortest bond (to O)", "isotope": "121Sb", "quadrupole_coupling_size_MHz": 38.1, "highest_NQR_line_MHz": 10.7}, "O1": {"Vzz_1e21_V_per_m2": -15.1, "asymmetry": 0.37, "isotope": "17O", "quadrupole_coupling_size_MHz": 9.37, "highest_NQR_line_MHz": 2.74}, "O2": {"Vzz_1e21_V_per_m2": -12.8, "asymmetry": 0.19, "isotope": "17O", "quadrupole_coupling_size_MHz": 7.9, "highest_NQR_line_MHz": 2.35}}}, "structure": {"cell": {"a": 4.647, "b": 5.758, "c": 5.177, "beta": 93.55}, "sites": [["Pd", "2e", 0, 0.1539, 0.25], ["Sb", "2f", 0.5, 0.6548, 0.25], ["O", "4g", 0.2386, 0.114, 0.5818], ["O", "4g", 0.2758, 0.3941, 0.0641]], "relaxed_in": "r²SCAN", "starting_structure": "a calculated one from the Open Quantum Materials Database"}, "ground_state": {"method": "r²SCAN", "program": "dft", "energy_above_hull_meV_per_atom": 43, "magnetic_order": "antiferromagnetic"}, "notes_on_the_results": {"notes": ["In 10²¹ V/m², Vzz comes out as +10.2 (asymmetry 0.00) at Pd. That isn't given as a value, since it's what is left of large parts that cancel, on which our codes have disagreed.", "By Löwdin's projections, Sb's p orbital along the axis of Vzz holds 0.59 electrons, and the two across it 0.58 each on average. These counts move charge from anions to cations, so they compare only between sites with like neighbours, and to about 0.03 electron. In our tests an imbalance of under 0.2 electron followed the gradient poorly.", "The remaining notes are on the crystal's structure and ground state.", "The crystal lies 43 meV per atom above another structure of this formula, one from OQMD in space group I4_1md.", "Without a U, the gap in r²SCAN of a compound with moments on an open d shell can be several times too narrow."]}, "run_times": {"this_property": ["r²SCAN single point with electric field gradients (24 atoms, 336 k-points, spin-polarised): 58 s on 16 vCPUs (AMD EPYC).", "r²SCAN single point (24 atoms, 336 k-points, spin-polarised): 72 s on 16 vCPUs (AMD EPYC).", "Together these used 35 vCPU-minutes."]}}